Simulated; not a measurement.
{"material": "amorphous Si₆₅B₃₅ oxide", "nominal_atomic_percent": {"B": 12.39, "O": 64.6, "Si": 23.01}, "how_its_cells_were_made": "The learned potential PET-MAD-S 1.6 cooled 6 melts of about 98 atoms (starting temperature 4400 to 4500 K) at 120 K/ps, with its pressure corrected to DFT's, to 45% of their starting temperature, and then to 300 K in a few ps. VASP, in r²SCAN+rVV10 without spin, then relaxed each glass's atoms and volume at 0 K. Springs kept the hot anions from pairing. So fast a quench leaves more disorder than a real glass has, and the composition may really crystallise or unmix.", "cell": "Number 2 of 6. One cell's values scatter about the glass's.", "atoms_in_the_cell": {"B": 12, "O": 64, "Si": 23}, "structure": {"method": "A learned potential's quench, last relaxed in r²SCAN+rVV10 by our DFT code.", "cubic_cell_side_angstrom": 11.375, "positions_angstrom": {"B": [[0.36, 5.41, 1.9], [0.87, 10.95, 10.38], [3.19, 9.28, 1.59], [11.33, 8.95, 0.12], [0.73, 7.62, 6.94], [2.32, 8.37, 8.68], [7.96, 1.1, 3.88], [10.89, 6.39, 8.63], [2.52, 5.16, 2.99], [3.42, 6.78, 1.26], [6.33, 5.03, 0.35], [2.69, 11.31, 6.18]], "O": [[0.39, 6.45, 7.57], [1.33, 4.68, 2.52], [9.54, 1.45, 10.25], [0.32, 1.33, 3.6], [2.76, 10.12, 2.58], [6.14, 9.75, 8.32], [6.94, 7.61, 3.76], [9.97, 7.38, 8.79], [6.01, 8.88, 5.89], [7.74, 7.82, 7.56], [9.15, 1.2, 3.23], [0.31, 0.44, 11.25], [8.51, 9.53, 9.42], [10.91, 5.33, 9.49], [9.06, 7.69, 2.22], [2.88, 5.04, 4.3], [9.21, 8.53, 4.68], [3.24, 9.31, 8.99], [7.3, 0.54, 9.31], [5.24, 0.6, 1.04], [11.08, 4.98, 0.78], [7.27, 5.56, 10.84], [4.49, 7.14, 4.63], [5.42, 2.82, 2.42], [3.21, 10.46, 5.24], [10.53, 2.2, 1.3], [5.04, 9.49, 3.57], [1.69, 0.02, 9.4], [4.3, 0.69, 3.49], [6.21, 4.88, 8.35], [8.76, 1.94, 7.7], [9.79, 9.44, 7.11], [3.42, 5.7, 2.09], [2.92, 7.95, 1.76], [0.08, 6.66, 2.39], [3.87, 6.64, 11.35], [4.37, 5.21, 6.45], [7.7, 3.75, 3.32], [3.33, 0.07, 7.39], [8.95, 5.91, 4.21], [10.5, 1.56, 5.89], [7.9, 1.3, 5.25], [1.66, 8.48, 7.48], [4.26, 0.11, 9.96], [3.89, 9.72, 0.51], [11.25, 9.26, 1.48], [0.58, 9.61, 10.49], [0.13, 7.99, 5.77], [5.19, 7.29, 7.83], [3.77, 5.41, 8.98], [6.31, 10.11, 10.91], [10.73, 7.7, 11.34], [0.24, 3.02, 10.45], [2.09, 7.33, 9.52], [10.97, 10.5, 4.97], [5.57, 4.11, 11.0], [8.9, 3.69, 5.69], [1.55, 0.64, 5.91], [1.87, 5.06, 10.75], [6.87, 0.73, 3.16], [6.28, 5.24, 1.69], [7.67, 3.15, 9.68], [5.52, 4.78, 4.18], [10.25, 3.62, 3.46]], "Si": [[10.44, 2.1, 2.89], [4.91, 10.84, 11.31], [10.54, 7.75, 1.61], [8.54, 7.42, 3.74], [10.38, 9.14, 5.62], [3.16, 10.93, 8.9], [0.17, 0.64, 5.08], [6.2, 4.14, 2.88], [5.47, 1.21, 2.51], [4.3, 5.56, 4.88], [0.32, 4.61, 10.69], [7.09, 10.33, 9.51], [3.8, 10.55, 3.75], [2.92, 6.11, 10.15], [10.84, 1.8, 11.15], [6.25, 8.44, 7.4], [4.9, 5.71, 7.88], [9.01, 2.12, 6.14], [8.96, 4.29, 4.18], [5.63, 8.27, 4.45], [6.7, 4.39, 9.81], [8.34, 1.76, 9.23], [9.03, 8.54, 8.23]]}}, "density": {"method": "The volume that VASP's r²SCAN+rVV10 gave after the learned potential's quench.", "known_error": "It was 4% from the measured density (root mean square) in 45 oxide glasses and dense films.", "g_per_cm3": 2.03}, "thermal_conductivity": {"method": "Calculated by the harmonic theory of Allen and Feldman, in r²SCAN+rVV10 without spin, by our plane-wave PAW DFT code. That relaxed the cell's atoms again at its volume, to 0.003 eV/Å, and found its force constants by perturbation theory, at 500 eV and Γ. They were interpolated to 4×4×4 wavevectors, with the long-ranged forces of the Born charges. A mode's diffusivity sums its couplings to the others by the heat flux, and we gave that sum's delta function a Gaussian's standard deviation of 1.7 meV, which is four spacings of the lower half of the modes. The modes have Bose–Einstein statistics, and the structure is frozen at every temperature. Anharmonicity, the long free paths of sound waves, any electrons' heat and a film's interfaces are left out.", "known_error": "It usually reads low, and it failed its check on films. For about 55 bulk oxide glasses at room temperature, it gave a median 0.8 of the measured value, and 0.65 to 1.1 for eight in ten. About a quarter of those were measured as diffusivities, which we multiplied by our own heat capacities. For 19 oxide and nitride films the median was 0.8 too, but that range was 0.5 to 1.6, and it predicted the changes between one laboratory's films no better than assuming none. In–Zn and In–Ga–Zn oxides read 0.45 to 0.75, and no oxide of Hf or Zr could be checked. Other temperatures are nearly unchecked, and the cold values can be much lower still, as Si₃N₄'s was at 100 K.", "cautions": ["Some of these results are doubtful; see the notes after them."], "at_300_k_w_per_m_k": 0.811, "along_x_y_and_z_at_300_k_w_per_m_k": [0.56, 0.753, 1.12], "by_temperature_w_per_m_k": {"100 K": 0.424, "150 K": 0.57, "200 K": 0.675, "250 K": 0.752, "300 K": 0.811, "400 K": 0.894, "500 K": 0.949, "600 K": 0.986}, "notes_on_the_results": {"cautions": ["In this cell, some interpolated modes away from Γ are imaginary, and are left out."]}}, "dielectric_response": {"method": "Perturbation theory in r²SCAN+rVV10 by our DFT code, on a shifted 2×2×2 mesh, with the ions' part from the harmonic modes at Γ. One soft mode can dominate that part in a cell.", "known_error": "These weren't themselves checked against measurements. In 356 oxide cells both constants were a median 2% above those of a method in VASP, whose static constant erred by about 25% against measured oxides. That one was 1.6 to 1.8 times too high for five of nine films with much La or Zr, and only 0.4 to 0.6 of the four highest measured constants, those of Nb₂O₅, SrTa₂O₆, LaLuO₃ and a bismuth borate.", "electronic_dielectric_constant": 2.08, "static_dielectric_constant": 3.47, "mean_born_charges_e": {"B": 2.13, "O": -1.55, "Si": 3.22}}, "run_times": ["r²SCAN+rVV10 relaxation, perturbation theory with a field and Allen–Feldman sums in our DFT code (99 atoms): 422 s on 16 vCPUs (AMD EPYC)."]}